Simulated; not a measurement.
{"formula": "C9H10O3", "space_group": "P2_1", "property": "spin–orbit splittings at the band edges", "method": {"name": "r²SCAN with spin–orbit coupling", "program": "dft", "known_error": "In our tests on 11 semiconductors with no atom heavier than tellurium, r²SCAN's split-off energies were typically 5% under the measured ones (in Carrier and Wei, arXiv:cond-mat/0403409), while its gaps are usually too narrow, and its spin splittings have had only one test against measurement (Sakano et al., arXiv:1205.3005)."}, "notes": ["The bands, and so the gap, were made self-consistent with spin–orbit coupling, with no atom moved.", "Coordinates of k are in the reciprocal axes of the conventional cell.", "The remaining notes are on the crystal's structure and ground state.", "In a crystal of molecules, the gap in r²SCAN+rVV10 was typically 35 to 45% narrower than by G₀W₀ in our tests."], "structure": {"cell": {"a": 8.449, "b": 4.727, "c": 9.889, "beta": 91.33}, "sites": [["C", "2a", 0.0095, 0, 0.1671], ["C", "2a", 0.0282, 0.6862, 0.36], ["C", "2a", 0.053, 0.3942, 0.714], ["C", "2a", 0.1548, 0.8984, 0.1245], ["C", "2a", 0.1715, 0.5845, 0.315], ["C", "2a", 0.2362, 0.6902, 0.1969], ["C", "2a", 0.2805, 0.699, 0.7245], ["C", "2a", 0.3755, 0.5931, 0.8466], ["C", "2a", 0.3909, 0.8215, 0.6205], ["H", "2a", 0.0229, 0.107, 0.5478], ["H", "2a", 0.0506, 0.6609, 0.8925], ["H", "2a", 0.204, 0.9864, 0.0333], ["H", "2a", 0.2023, 0.8674, 0.7597], ["H", "2a", 0.2326, 0.4211, 0.3729], ["H", "2a", 0.3474, 0.6078, 0.1616], ["H", "2a", 0.3203, 0.9012, 0.5351], ["H", "2a", 0.4275, 0.2706, 0.9535], ["H", "2a", 0.459, 0.9943, 0.6654], ["H", "2a", 0.4714, 0.6588, 0.5845], ["O", "2a", 0.1921, 0.481, 0.6596], ["O", "2a", 0.3584, 0.3244, 0.8738], ["O", "2a", 0.4621, 0.7557, 0.9102]], "relaxed_in": "r²SCAN+rVV10", "starting_structure": "a measured one from the Crystallography Open Database"}, "values": {"r²SCAN_gap_without_the_coupling_eV": 3.69, "r²SCAN_gap_with_the_coupling_eV": 3.69, "valence_top_at": "zone-boundary point k = (0.5, 0, 0)", "conduction_bottom_at": "Γ", "valence_spin_splitting_meV": 0, "valence_spin_splitting_coefficient_α_eV_Å": "under 0.05", "conduction_spin_splitting_meV": 0, "conduction_spin_splitting_coefficient_α_eV_Å": "under 0.05"}, "ground_state": {"method": "r²SCAN+rVV10", "program": "dft", "energy_above_hull_meV_per_atom": 180, "magnetic_order": "none"}, "notes_on_the_results": {"notes": ["Without the coupling, neither edge is a threefold level that lies clear of the other bands, so no split-off energy is given.", "Spins at the valence edge: the band's two branches lie within 1 meV of each other. Near the zone-boundary point k = (0.5, 0, 0) they have no splitting that is linear in k, or one with a coefficient under 0.05 eV Å.", "Spins at the conduction edge: the band's two branches lie within 1 meV of each other. Near Γ they have no splitting that is linear in k, or one with a coefficient under 0.05 eV Å.", "The remaining notes are on the crystal's structure and ground state.", "Its volume ends 5% smaller than in the measured structure from which it began. The calculation leaves out thermal and zero-point expansion."]}, "run_times": {"this_property": ["r²SCAN single point (44 atoms, 24 k-points): 14 s on 4 vCPUs (AMD EPYC).", "r²SCAN single point (44 atoms, 96 k-points): 42 s on 16 vCPUs (Intel Xeon).", "r²SCAN single point with band energies, 2 runs (44 atoms, 24 k-points): 9 s (bands at 27 k-points) and 21 s (bands at 72 k-points) on 16 vCPUs (AMD EPYC).", "r²SCAN+SOC single point with band energies (44 atoms, 24 k-points, with a search for the band edges over many further k-points): 1.9 min on 16 vCPUs (AMD EPYC).", "Together these used 50 vCPU-minutes."]}}